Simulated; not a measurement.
{"formula": "MnTiO3", "space_group": "R-3", "property": "relaxed structure and ground state", "method": {"name": "r²SCANh", "program": "dft", "in_general": "The crystal is relaxed with density functional theory in a plane-wave PAW code, using r²SCANh, a hybrid of r²SCAN with a tenth of exact exchange, with spin. DFT starts from a learned potential's guess (PET-MAD or PET-OMat) where that lies near the starting structure, and from the starting structure too where the guess goes far. A few collinear magnetic orders are tried wherever a moment survives, and the relaxation keeps the starting symmetry unless such an order lowers it. All this is at 0 K, for perfectly ordered crystals, without zero-point energy, spin–orbit coupling, a Hubbard U or long-range dispersion forces. Here r²SCAN relaxes each crystal first and searches its magnetic orders. r²SCANh then relaxes it again on a coarser k-mesh, and its energy is corrected to the usual mesh by the change that r²SCAN shows between the two. That leaves an error of about 2 meV per atom in an insulator, and up to 20 in a metal. Where both functionals give a crystal no moments and a gap of over 0.15 eV, and r²SCAN shows that the coarser mesh displaces its structure, that is corrected in the same way."}, "structure": {"cell": {"a": 5.114, "c": 14.231}, "sites": [["Mn", "6c", 0, 0, 0.1413], ["Ti", "6c", 0, 0, 0.3529], ["O", "18f", 0.0144, 0.3768, 0.9226]], "relaxed_in": "r²SCANh", "starting_structure": "a measured one from the Crystallography Open Database", "before_relaxation": {"space_group": "R-3", "cell": {"a": 5.139, "c": 14.286}, "sites": [["Mn", "6c", 0, 0, 0.1398], ["Ti", "6c", 0, 0, 0.3522], ["O", "18f", 0.0133, 0.3759, 0.9241]]}}, "values": {"volume_Å3_per_atom": 10.75, "density_g_per_cm3": 4.66, "band_gap_eV": 3.09, "least_direct_gap_eV": 3.15, "magnetic_order": "antiferromagnetic", "net_spin_moment_μB_per_formula_unit": 0.0, "largest_atomic_spin_moment_μB": 4.14}, "measured": ["Measured at an unlisted temperature: a = 5.139 Å and c = 14.286 Å (Liferovich and Mitchell, Physics and Chemistry of Minerals, 2005; COD 9007384). The relaxed volume is 1.4% smaller. In the measured cell, the relaxed fractional coordinates put every atom within 0.03 Å of its measured place."], "notes_on_the_results": {"notes": ["Relaxed MnTiO₃: space group R-3, 10 atoms in the primitive cell, 10.75 Å³ per atom, 4.66 g/cm³", "Neighbours: Mn has 6 O (3 at 2.10 and 3 at 2.26 Å) [MnO₆ octahedron, angles 74 to 103°]. Ti has 6 O (3 at 1.87 and 3 at 2.09 Å) [TiO₆ octahedron, uneven bonds, angles 81 to 102°]. O has 2 Ti at 1.87 and 2.09 Å and 2 Mn at 2.10 and 2.26 Å. The shortest Ti–Ti distance is 3.00 Å, Mn–Ti 3.01 Å and Mn–Mn 3.04 Å.", "Formation energy: −2.901 eV per atom, from antiferromagnetic δ-Mn (space group Im-3m, not its usual form), hcp Ti (space group P6_3/mmc) and O₂ molecules.", "Magnetism: antiferromagnetic, with no net moment. Spins are opposed in all of the Mn–Mn pairs at 3.04 Å and in all at 4.02 Å. The spins form alternating (012) layers, 1.6 to 2.1 Å apart. The moments within atomic spheres, whose radii are about 0.4 of each atom's shortest bond and so grow with it, are Mn ±4.14 μB. r²SCAN searched the magnetic orders from eight collinear starts, and its best with opposed spins was then relaxed in r²SCANh, as were parallel spins. In r²SCANh it lies 36 meV per Mn below them. In r²SCAN itself, the best order with opposed spins lies 46 meV per Mn below parallel spins.", "r²SCAN had relaxed the crystal to 10.74 Å³ per atom.", "Band gap (r²SCANh): 3.09 eV, indirect, from a point near k = (0.42, −0.04, 0.78) to a point near k = (0.09, 0.4, 0.67). The least direct gap is 3.15 eV, at a point near k = (0.11, 0.38, 0.24). On this structure r²SCAN's gap is 2.04 eV, and its least direct gap is 2.11 eV. Here k is in the reciprocal axes of the conventional cell."]}, "run_times": {"this_calculation": ["r²SCAN single point, 11 runs (spin-polarised): from 5 s (10 atoms, 4×4×4 k-mesh, light settings) to 24 s (20 atoms, 32 k-points, light settings) on 4 vCPUs, summing to 2.2 min.", "r²SCAN single point, 4 runs (10 atoms, 432 k-points, spin-polarised): 8 to 15 s each on 16 vCPUs, summing to 41 s.", "r²SCAN relaxation, 2 runs (10 atoms, 98 k-points, spin-polarised): 24 s (7 steps) and 38 s (8 steps) on 16 vCPUs (Intel Xeon).", "r²SCANh single point, 4 runs (10 atoms, 4×4×4 k-mesh, spin-polarised): 24 to 33 s each on 16 vCPUs (AMD EPYC), summing to 1.9 min.", "PBEsol+U single point, 2 runs (10 atoms, 25 k-points, spin-polarised): 2 to 3 s each on 4 vCPUs (AMD EPYC).", "r²SCANh relaxation, 2 runs (10 atoms, 4×4×4 k-mesh, spin-polarised, 4 steps): 65 s to 3.0 min each on 16 vCPUs (AMD EPYC).", "r²SCAN single point with band energies, 3 runs (10 atoms, 432 k-points, spin-polarised): from 14 s (bands at 92 k-points) to 17 s (bands at 15 k-points) on 16 vCPUs, summing to 46 s.", "r²SCANh single point with band energies (10 atoms, 4×4×4 k-mesh, bands at 4 k-points, spin-polarised): 52 s on 16 vCPUs (AMD EPYC).", "Together these used 2.6 vCPU-hours."]}}